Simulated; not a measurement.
{"formula": "In7AlP8", "space_group": "F-43m", "property": "Raman spectrum", "method": {"name": "harmonic modes at Γ, from force constants by displacements in r²SCAN+rVV10, and Born charges and Raman tensors by perturbation theory in r²SCAN, with Placzek's formula for a powder's areas at 532 nm and 300 K, off resonance", "program": "The DFT code, with our own scripts for the modes, their symmetries and their areas", "known_error": "In our tests on 40 insulators, half of 110 measured Raman lines were met within 1.4%, and nine in ten within 7%; the line of largest area was the one that is measured strongest in 8 of 10 crystals (whose spectra we took from memory), and no efficiency was set against a measured one."}, "notes": ["Strongest means of largest area. Widths aren't calculated, and a narrow line may stand taller.", "The remaining notes are on the crystal's structure and ground state.", "The gap in r²SCAN+rVV10 is typically 20 to 30% too narrow, by our tests."], "caution": "Some of these results are doubtful; see the notes after them.", "values": {"lines_allowed_by_symmetry": 14, "strongest_line_cm-1": 305, "strongest_line_percent_of_area": 45, "strongest_line_efficiency_1e-9_per_cm_per_sr": 710, "total_efficiency_1e-9_per_cm_per_sr": 1600, "lines": [{"frequency_cm-1": 55, "symmetry": "E", "area_percent_of_strongest": 7, "kinetic_energy_and_motion": "In 83%, P 17%"}, {"frequency_cm-1": 56, "symmetry": "T2", "area_percent_of_strongest": 1, "kinetic_energy_and_motion": "In 80%, P 18%"}, {"frequency_cm-1": 88, "symmetry": "T2", "area_percent_of_strongest": 43, "kinetic_energy_and_motion": "In 66%, P 21%"}, {"frequency_cm-1": 166, "symmetry": "A1", "area_percent_of_strongest": 4, "kinetic_energy_and_motion": "In 98%"}, {"frequency_cm-1": 177, "symmetry": "T2", "area_percent_of_strongest": "<1", "kinetic_energy_and_motion": "In 98%"}, {"frequency_cm-1": 225, "symmetry": "T2", "area_percent_of_strongest": "<1", "kinetic_energy_and_motion": "In 45%, P 30%, Al 25%"}, {"frequency_cm-1": 305, "symmetry": "T2", "area_percent_of_strongest": 100, "kinetic_energy_and_motion": "P 83%, In 17%; stretches In–P"}, {"frequency_cm-1": 306, "symmetry": "E", "area_percent_of_strongest": 1, "kinetic_energy_and_motion": "P 86%; stretches In–P"}, {"frequency_cm-1": 322, "symmetry": "T2", "area_percent_of_strongest": 10, "kinetic_energy_and_motion": "P 85%, In 15%; stretches In–P"}, {"frequency_cm-1": 332, "symmetry": "A1", "area_percent_of_strongest": 42, "kinetic_energy_and_motion": "P 100%"}, {"frequency_cm-1": 334, "symmetry": "E", "area_percent_of_strongest": "<1", "kinetic_energy_and_motion": "P 98%; stretches In–P"}, {"frequency_cm-1": 341, "symmetry": "T2", "area_percent_of_strongest": 4, "kinetic_energy_and_motion": "P 96%; stretches In–P"}, {"frequency_cm-1": 343, "symmetry": "A1", "area_percent_of_strongest": 5, "kinetic_energy_and_motion": "P 98%; stretches In–P"}, {"frequency_cm-1": 383, "symmetry": "T2", "area_percent_of_strongest": 7, "kinetic_energy_and_motion": "Al 57%, P 43%; stretches Al–P"}], "optical_modes_by_where_symmetry_allows_them": {"Raman": "3A1 + 3E", "Raman and infrared": "8T2", "neither Raman nor infrared": "4T1"}, "mean_electronic_permittivity": 9.2}, "structure": {"cell": {"a": 11.663}, "sites": [["In", "4a", 0, 0, 0], ["In", "24g", 0.0006, 0.25, 0.25], ["Al", "4b", 0.5, 0.5, 0.5], ["P", "16e", 0.3806, 0.3806, 0.3806], ["P", "16e", 0.875, 0.875, 0.875]], "relaxed_in": "r²SCAN+rVV10", "starting_structure": "an ordered model of a disordered alloy, made by putting other elements into a structure from the Materials Project or the Crystallography Open Database and relaxing it with the learned potential PET-OMat"}, "ground_state": {"method": "r²SCAN+rVV10", "program": "dft", "energy_above_hull_meV_per_atom": 9, "magnetic_order": "none"}, "notes_on_the_results": {"notes": ["With a least direct gap of only 1.35 eV in r²SCAN+rVV10, the Raman strengths are rough, and in our test a gap of 1.2 eV gave ZnO the wrong strongest line. They grow fast as a gap narrows, so any error in the gap shows in them, and a laser of 2.33 eV that is near the real gap, or above it, gives other strengths, by resonance.", "Polar modes are given at their transverse frequencies, with only the Raman area that is scattered within about 15 cm⁻¹ of those. Their longitudinal and oblique waves scatter at other frequencies, up to 398 cm⁻¹, and are left out of the lines, the total and the shares.", "A separate calculation of its harmonic spectrum, by frozen waves, found no imaginary mode at its own wavevectors."]}, "run_times": {"this_property": ["r²SCAN+rVV10 finite-difference Γ-point phonons with their ground state (16 atoms, 4×4×4 k-mesh): 54 s on 16 vCPUs (AMD EPYC).", "r²SCAN DFPT permittivity and Born charges with their ground state (16 atoms, 4×4×4 k-mesh, 4×4×4 k-mesh for the density and further k-points of its own for the field's response): 43 s on 16 vCPUs (AMD EPYC).", "r²SCAN DFPT Raman tensors and χ⁽²⁾ with their ground state (16 atoms, 3×3×3 k-mesh, 6×6×6 k-mesh for the density and further k-points of its own for the field's response): 2.5 min on 16 vCPUs (AMD EPYC).", "Together these used 65 vCPU-minutes."]}}